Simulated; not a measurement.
{"formula": "Rb2SrAs2O6", "space_group": "C2/m", "property": "refractive index and optical absorption", "method": {"name": "r²SCAN by independent particles, moved to HSE06's gap, without excitons, local fields, phonons or spin–orbit coupling", "program": "dft", "known_error": "In our tests on 54 crystals with direct gaps over 1.2 eV, it missed the refractive index measured below the gap by 3% on average, while Abbe numbers were about a quarter too high, and absorption near the edge was often only half the measured."}, "notes": ["Coordinates of k are in the reciprocal axes of the conventional cell.", "The remaining notes are on the crystal's structure and ground state.", "The gap in r²SCAN is typically 20 to 30% too narrow, by our tests."], "structure": {"cell": {"a": 10.728, "b": 6.183, "c": 7.289, "beta": 122.83}, "sites": [["Rb", "4i", 0.2117, 0, 0.6948], ["Sr", "2a", 0, 0, 0], ["As", "4i", 0.4582, 0, 0.3079], ["O", "4i", 0.2716, 0, 0.1584], ["O", "8j", 0.0295, 0.2737, 0.27]], "relaxed_in": "r²SCAN", "starting_structure": "a calculated one from the Alexandria database"}, "values": {"refractive_index_at_long_wavelengths": 1.71, "electronic_permittivity": 2.94, "refractive_index_at_589_nm": 1.74, "refractive_index_at_589_nm_by_polarisation": {"along b": 1.72, "at 7° from a": 1.73, "nearly perpendicular to the ab plane": 1.77}, "birefringence_at_long_wavelengths": 0.034, "birefringence_at_589_nm": 0.048, "abbe_number": 37, "onset_of_direct_absorption_at_1_per_μm_eV": 5.16, "onset_above_band_gap_eV": 0.01, "onset_of_direct_absorption_at_10_per_μm_eV": 5.5, "direct_absorption_at_589_nm_per_μm": 0, "efficiency_of_an_ideal_solar_cell_0.5_μm_thick_by_direct_absorption_percent": 0.0}, "ground_state": {"method": "r²SCAN", "program": "dft", "energy_above_hull_meV_per_atom": 35, "magnetic_order": "none"}, "notes_on_the_results": {"notes": ["Every transition is moved up by 0.95 eV, which makes the least direct gap 5.14 eV, as in HSE06. That is also its band gap.", "The transition across r²SCAN's least direct gap, at the zone-boundary point k = (0, 0, 0.5), is allowed: its Kane energy 2|p|²/m is 2.25 eV, as a mean over polarisations.", "Some polarisation reaches 1 per μm at 5.14 eV, and at 5.87 eV all of them do, a spread of 0.73 eV. The first polarisation lies at 17° from c and the last at 12° from a, 85° apart.", "Up to 12 eV, the mean ε₂, smoothed by 0.1 eV, has 5 peaks, of which the lowest in energy and the most prominent are 3.2 at 5.9 eV, 2.5 at 7.7 eV, 3.2 at 9.1 eV and 3.0 at 9.7 eV.", "The onsets share the error of HSE06's gap. In our tests on crystals other than halides to which it gave 4 to 6 eV, HSE06 missed 14 measured band gaps by 0.4 eV on average, nearly always too narrow, and 28 edges of absorption by as much, either way."]}, "run_times": {"this_property": ["HSE06 single point with band energies (11 atoms, 3×3×3 k-mesh, bands at 5 k-points): 5 s on 16 vCPUs (AMD EPYC).", "r²SCAN single point with independent-particle optics (11 atoms, 100 k-points, 93 bands, k·p interpolation between the k-points): 52 s on 4 vCPUs (Intel Xeon).", "r²SCAN single point with independent-particle optics (11 atoms, 100 k-points, 1 k-point for the optics, 27 empty bands): 19 s on 4 vCPUs (Intel Xeon).", "Together these used 6.1 vCPU-minutes."]}}